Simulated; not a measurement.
{"formula": "K4B10O15(OH)4", "space_group": "C2/c", "property": "point defect", "of": {"defect": "interstitial O"}, "method": {"name": "HSE06 supercell at one k-point, with the atoms held where r²SCAN left them after a search in PBEsol, and corrected for its size", "program": "VASP 6.6.1, with our DFT code for the band gap and the permittivities, and pydefect 0.10.1 for the correction"}, "notes": ["Charges from +2 to −2 were calculated, in a supercell of 148 atoms whose images lie 9.6 Å apart. There, at one mean-value k-point, away from Γ, VASP relaxed 17 defect structures with PBEsol, and then, with r²SCAN, the best at each charge that the defect held. A relaxation stops, often at its first step in the second functional, once it is predicted to gain under 4 meV more in the first or 8 meV in the second, and that gain is counted. One that runs out of steps may have up to 50 meV left. The size correction (after Kumagai and Oba) uses a static permittivity of 4.8 to 5.6 by axis.", "Each charge's spin was chosen at a k-point that splits degenerate levels, and in PBEsol unless another came close there, so a higher one may be the true one. Only its likeliest places were calculated, so a lower one may have been missed. Only the nearest neighbours are listed, so longer bonds may be left out.", "The remaining notes are on the crystal's structure and ground state.", "The gap in r²SCAN is typically 20 to 30% too narrow, by our tests."], "caution": "Some of these results are doubtful; see the notes after them.", "structure": {"cell": {"a": 18.021, "b": 6.852, "c": 13.239, "beta": 95.19}, "sites": [["K", "8f", 0.0611, 0.1333, 0.4326], ["K", "8f", 0.2162, 0.3907, 0.347], ["H", "8f", 0.0625, 0.3428, 0.2239], ["H", "8f", 0.1684, 0.0912, 0.8451], ["B", "8f", 0.036, 0.34, 0.83], ["B", "8f", 0.0828, 0.1569, 0.6879], ["B", "8f", 0.109, 0.3909, 0.9977], ["B", "8f", 0.1303, 0.1645, 0.1453], ["B", "8f", 0.2259, 0.4038, 0.0993], ["O", "4e", 0, 0.5392, 0.25], ["O", "8f", 0.019, 0.2063, 0.6299], ["O", "8f", 0.0731, 0.4598, 0.9104], ["O", "8f", 0.0887, 0.2327, 0.0495], ["O", "8f", 0.0939, 0.2267, 0.233], ["O", "8f", 0.0957, 0.2191, 0.7866], ["O", "8f", 0.136, 0.0474, 0.6455], ["O", "8f", 0.1739, 0.4949, 0.0317], ["O", "8f", 0.2049, 0.0123, 0.8883], ["O", "8f", 0.2089, 0.2414, 0.1503]], "relaxed_in": "r²SCAN", "starting_structure": "a measured one from the Crystallography Open Database"}, "values": {"host_band_gap_eV": 7.01, "stable_charges": [0, -1, -2], "transition_levels": [{"charges": "0/-1", "above_valence_band_eV": 2.63, "below_conduction_band_eV": 4.38}, {"charges": "-1/-2", "above_valence_band_eV": 3.24, "below_conduction_band_eV": 3.77}]}, "ground_state": {"method": "r²SCAN", "program": "our DFT code", "energy_above_hull_meV_per_atom": 0, "magnetic_order": "none"}, "notes_on_the_results": {"notes": ["VASP then ran HSE06 on four of the defect's structures and on the perfect cell, with the atoms held. Those are the states that were stable in r²SCAN or might become so, and the hybrid hasn't tested any other charge. The valence-band top is the perfect cell's highest level, moved by r²SCAN's step from its k-point to the true top, and the gap of 7.0 eV is HSE06's by our DFT code.", "As the Fermi level rises through the gap, the defect's charge goes from 0 to −1, then −2. (0/−1) lies 2.63 eV above the valence-band top and 4.38 eV below the conduction-band bottom. (−1/−2) lies 3.24 eV above the valence-band top and 3.77 eV below the conduction-band bottom. No positive state was found to be stable in the gap (though the crossing (+1/0) lies only 0.30 eV inside the valence band).", "Counting from the valence-band top, the study from r²SCAN's energies, in the same gap, has (0/−1) at 2.42 eV; (−1/−2) at 3.45 eV.", "At a charge of −2, it has 2 B at 1.43 Å. At a charge of −1, with one unpaired electron and 53% of the atoms' spin on one O, it has 2 B at 1.49 to 1.52 Å. At a charge of 0, it has 1 B at 1.47 Å and 1 O at 1.52 Å.", "At a charge of +1, HSE06 leaves a force of 1.6 eV/Å, net of any in the perfect cell, on an atom of a localised state that misses being stable by 0.30 eV, so that state might gain up to some tenths of an eV by relaxing.", "HSE06 often makes so wide a gap too narrow, by a few tenths of an eV or, in the widest, by over 2 eV, so levels may lie further from one edge or both than is given, and one just inside the true gap may be missed."], "on_the_method": {"known_error": "This sort of defect wasn't checked systematically, but donors' levels deeper than 0.1 eV were 0.3 eV from measured ones on average, and anion vacancies' 0.5 eV."}}, "run_times": {"this_property": ["Our DFT code, r²SCAN single point (74 atoms, 15 k-points): 25 s on 16 vCPUs (Intel Xeon).", "Our DFT code, HSE06 single point with band energies (74 atoms, 9 k-points, bands at 1 k-point): 3.9 min on 32 vCPUs (Intel Xeon).", "Our DFT code, r²SCAN single point with band energies (74 atoms, 30 k-points, bands at 4 k-points): 21 s on 16 vCPUs (Intel Xeon).", "Our DFT code, r²SCAN DFPT Γ-point phonons, permittivity and Born charges with their ground state (74 atoms, 15 k-points, further k-points of its own for the field's response): 6.8 min on 16 vCPUs (Intel Xeon).", "pydefect, finite-size charge corrections, 19 runs: 1 to 4 s each on 4 vCPUs, summing to 49 s.", "Its runs, timed or not, include those on the perfect crystal, and the semilocal search for the defect's structures."]}}